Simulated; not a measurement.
{"formula": "Li3Rh2NpS6", "space_group": "C2/m", "property": "relaxed structure and formation energy", "method": {"name": "r²SCAN", "program": "dft", "known_error": "On compounds of Pa to Cm in our tests, with or without rVV10, it missed over 50 measured formation enthalpies by 0.07 to 0.08 eV per atom and 147 volumes by 2.2% on average."}, "notes": ["A learned potential took the relaxation's first steps, and DFT finished it. No distortion of lower symmetry was looked for, except any that an order of spins or orbitals brings, so the crystal may be unstable against one.", "In our tests the cohesive energies of 22 transition metals missed by 0.4 eV per atom on average, and a compound carries its elements' errors in proportion.", "In our tests the cohesive energies of Th to Cm missed by up to 1 eV per atom.", "A label such as Li1 counts that element's sites, in the structure's order.", "The formation energy is relative to bcc Li, fcc Rh, α-Np and orthorhombic S₈.", "A partly filled 5f shell has several states in r²SCAN, and a calculation can end in one that is up to 0.1 eV per atom above the lowest, with another gap and another ranking of the magnetic orders.", "The moments on neptunium are the spins alone, without the orbital moment, which opposes the spin and is usually as large or larger. The real moments on neptunium, and their order, may be quite different, or they may vanish.", "Neptunium has no stable isotope, so this crystal is radioactive.", "r²SCAN can choose the wrong magnetic order, or give one to a crystal that really has none."], "structure": {"cell": {"a": 6.188, "b": 10.703, "c": 6.536, "beta": 108.34}, "sites": [["Li", "2a", 0, 0, 0], ["Li", "4g", 0, 0.3354, 0], ["Rh", "4h", 0, 0.1669, 0.5], ["Np", "2d", 0, 0.5, 0.5], ["S", "4i", 0.2074, 0, 0.7347], ["S", "8j", 0.2372, 0.1861, 0.2679]], "relaxed_in": "r²SCAN", "before_relaxation": {"source": "a calculated one from the Alexandria database", "space_group": "C2/m", "cell": {"a": 6.153, "b": 10.635, "c": 6.548, "beta": 108.1}, "sites": [["Li", "2a", 0, 0, 0], ["Li", "4g", 0, 0.3363, 0], ["Rh", "4h", 0, 0.1669, 0.5], ["Np", "2d", 0, 0.5, 0.5], ["S", "4i", 0.2144, 0, 0.7356], ["S", "8j", 0.2405, 0.1822, 0.2665]]}}, "values": {"formation_energy_eV_per_atom": -1.259, "cohesive_energy_eV_per_atom": 4.4, "band_gap_eV": 0.39, "gap_is_direct": false, "least_direct_gap_eV": 0.5, "density_g_per_cm3": 5.3, "volume_Å3_per_atom": 17.12, "magnetic_order": "antiferromagnetic", "kind_of_order_is_decided_in_this_method": true, "net_moment_μB_per_formula_unit": 0.0, "dimensions_of_bonding": 3, "is_polar": false, "nearest_neighbours_Å": {"Rh–S": 2.42, "Li–S": 2.46, "Np–S": 2.71}, "neighbours": {"Li1": "6 S (2 at 2.46 and 4 at 2.75 Å) [LiS₆ octahedron, uneven bonds, angles 81 to 99°]", "Li2": "6 S (2 at 2.48, 2 at 2.72 and 2 at 2.75 Å) [LiS₆ octahedron, uneven bonds, angles 80 to 100°]", "Rh": "6 S (2 at 2.42, 2 at 2.43 and 2 at 2.44 Å) [RhS₆ octahedron, angles 85 to 99°]", "Np": "6 S (4 at 2.71 and 2 at 2.72 Å) [NpS₆ octahedron, angles 86 to 94°]", "S1": "2 Rh at 2.44 Å, 3 Li (1 at 2.46 and 2 at 2.72 Å) and 1 Np at 2.72 Å", "S2": "2 Rh at 2.42 and 2.43 Å, 3 Li (1 at 2.48 and 2 at 2.75 Å) and 1 Np at 2.71 Å"}, "shortest_distances_of_other_pairs_Å": {"Li–Li": 3.52, "Rh–Np": 3.57, "Rh–Rh": 3.57, "Li–Np": 3.71, "Li–Rh": 3.72}}, "notes_on_the_results": {"notes": ["Through its 6 S, each Li shares edges with 6 Li, 4 Rh and 2 Np, and corners with 4 Rh and 2 Np. Through its 6 S, Rh shares edges with 6 Li, 3 Rh and 3 Np, and corners with 6 Li. Through its 6 S, Np shares edges with 6 Li and 6 Rh, and corners with 6 Li.", "No energy above the hull was calculated in this method.", "Its gap is called direct or indirect in the zone of the magnetic cell, which is twice as large as the crystal's primitive cell and folds its bands. r²SCAN puts the filled 5f levels of neptunium too high and the empty ones too low, so the real gap may be much wider than r²SCAN's.", "The gap can differ in other magnetic orders that lie close in energy.", "The f electrons can settle in several states here, and a plain start needn't reach the lowest. So after a first relaxation and search of the magnetic orders, the DFT code searched for it, on coarse settings and with no symmetry imposed. The r²SCAN structure and order were then found again, starting from that search's orbitals, which have less symmetry than the structure that is given, as the final ones may. A lower state may still exist, as in a larger cell. Each search of the orbitals was also tried with a negligible U, of 10⁻⁶ eV, which can change where it ends. The crystal isn't compared with competing phases, since their orbitals weren't searched in that way. The ground state wasn't run with spin–orbit coupling."]}, "run_times": {"relaxation_and_ground_state": ["The learned potential PET-OMat, first guess at the structure, which DFT may not use (12 atoms): 7 s on 4 vCPUs (AMD EPYC).", "r²SCAN single point, 17 runs (spin-polarised): from 40 s (12 atoms, 48 k-points) to 13 min (48 atoms, 24 k-points, light settings) on 4 vCPUs (Intel Xeon), summing to 84 min.", "r²SCAN single point, 12 runs (spin-polarised): from 17 s (12 atoms, 128 k-points, light settings) to 8.5 min (24 atoms, 96 k-points) on 16 vCPUs (Intel Xeon), summing to 24 min.", "r²SCAN relaxation, 3 runs (spin-polarised): from 77 s (12 atoms, 100 k-points, 6 steps) to 11 min (24 atoms, 108 k-points, 4 steps) on 16 vCPUs (Intel Xeon), summing to 20 min.", "r²SCAN relaxation (24 atoms, 48 k-points, spin-polarised, 10 steps): 24 min on 4 vCPUs (Intel Xeon).", "r²SCAN search for the lowest filling of the orbitals, 6 runs (24 atoms, 8 k-points, spin-polarised, light settings): 63 s to 4.3 min each on 4 vCPUs (Intel Xeon), summing to 12 min.", "r²SCAN single point with band energies, 3 runs (24 atoms, 108 k-points, spin-polarised): from 9.8 min (bands at 67 k-points) to 11 min (bands at 188 k-points) on 16 vCPUs (Intel Xeon), summing to 31 min.", "Together these used 28 vCPU-hours."]}}